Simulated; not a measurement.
{"formula": "KH4F5", "space_group": "I4_1/a", "property": "point defect", "of": {"defect": "Mn on K's site"}, "method": {"name": "r²SCAN supercell at one k-point, searched from several starting structures in PBEsol, corrected for its size, and set against HSE06's band edges", "program": "VASP 6.6.1, with our DFT code for the band edges and the permittivity, and pydefect 0.10.1 for the correction", "known_error": "Twenty-nine levels of Ti to Cu, nearly all in tetrahedral semiconductors, were 0.2 eV from measured ones on average, but both in gaps of over 3.5 eV were 0.8 too high; formation energies were 0.5 eV off for Schottky and Frenkel pairs, nearly all in halides, and a like calculation of neutral oxygen vacancies was 0.8 eV off."}, "notes": ["Charges from +4 to −4 were calculated, in a supercell of 100 atoms whose images lie 11.7 Å apart. There, at one mean-value k-point, away from Γ, VASP relaxed 47 defect structures with PBEsol, and then, with r²SCAN, the best at each charge that the defect held. A relaxation stops, often at its first step in the second functional, once it is predicted to gain under 4 meV more in the first or 8 meV in the second, and that gain is counted. One that runs out of steps may have up to 50 meV left. The size correction (after Kumagai and Oba) uses a static permittivity of 3.5 to 3.9 by axis.", "Only the nearest neighbours are listed, so longer bonds may be left out.", "The remaining notes are on the crystal's structure and ground state.", "The gap of a halide in r²SCAN is typically 25 to 35% too narrow, by our tests."], "caution": "Some of these results are doubtful; see the notes after them.", "structure": {"origin_choice": 2, "cell": {"a": 6.215, "c": 12.791}, "sites": [["K", "4a", 0, 0.25, 0.125], ["H", "16f", 0.1218, 0.0961, 0.6885], ["F", "4b", 0, 0.25, 0.625], ["F", "16f", 0.2045, 0.4927, 0.2714]], "relaxed_in": "r²SCAN", "starting_structure": "a measured one from the Crystallography Open Database"}, "values": {"stable_charges": null, "transition_levels": null, "formation_energy_with_fermi_level_at_valence_band_top_eV": null, "formation_energy_with_fermi_level_in_mid_gap_eV": null}, "ground_state": {"method": "r²SCAN", "program": "our DFT code", "energy_above_hull_meV_per_atom": 0, "magnetic_order": "none"}, "notes_on_the_results": {"notes": ["The band edges are HSE06's, by our DFT code, 9.9 eV apart. Aligned by the mean electrostatic potential, HSE06's valence-band top lies 1.17 eV below r²SCAN's, and its conduction-band bottom 0.29 eV above r²SCAN's, whose gap is 8.48 eV with the supercell's settings. Unless it is said below, a deep level stays put while those edges move, so its depth changes by that edge's shift.", "The defect's levels aren't settled, since at a charge of +4, +2, 0 and −1 a run didn't finish or didn't settle, and at a charge of −2 and −3 the whole cell rearranged. Started from the same rearrangement, the perfect supercell gains nothing that matters in PBEsol, so the rearrangement is the defect's own, and reaches too far for this cell.", "The study goes on without counting those runs of the defect, so none of the numbers below is settled. That leaves no calculated state at a charge of +4, −2 and −3, though one there may be stable. It may lie far lower, so any formation energy below may be far too high, and any charge beyond those that were calculated is a guess. As the Fermi level rises through the gap, the defect's charge goes from +3 to +2, then +1, then −1. (+3/+2) lies 2.12 eV above the valence-band top and 7.83 eV below the conduction-band bottom. (+2/+1) lies 2.85 eV above the valence-band top and 7.10 eV below the conduction-band bottom. (+1/−1) lies 8.97 eV above the valence-band top and 0.98 eV below the conduction-band bottom. It takes more than one electron at once (negative U), and there the charge 0 lies 0.18 eV higher.", "At a charge of +3, with three unpaired electrons and 95% of the atoms' spin on one Mn, it has 6 F at 1.79 to 1.85 Å and 6 H at 2.81 to 3.11 Å, where K had 8 F at 2.72 Å and 8 H at 3.29 Å (of which 2 H are now 4.11 Å away and 2 F are now 3.63 Å away), and lies 0.8 Å off the site, and 2 F atoms have moved 1.4 Å towards the defect's site. At a charge of +2, with four unpaired electrons and 96% of the atoms' spin on one Mn, it has 6 F at 1.86 to 2.18 Å and 6 H at 2.78 to 3.03 Å, where K had 8 F at 2.72 Å and 8 H at 3.29 Å (of which 2 H are now 3.91 to 3.96 Å away and 2 F are now 3.39 to 3.45 Å away), and lies 0.7 Å off the site, and 2 F atoms have moved 1.0 to 1.2 Å towards the defect's site. At a charge of +1, with five unpaired electrons and 97% of the atoms' spin on one Mn, it has 8 F at 2.23 to 2.32 Å and 8 H at 2.97 to 3.02 Å, where K had 8 F at 2.72 Å and 8 H at 3.29 Å. At a charge of −1, with five unpaired electrons and 99% of the atoms' spin on one Mn, it has 4 F at 2.73 to 3.01 Å and 4 H at 3.16 to 3.35 Å, where K had 8 F at 2.72 Å and 8 H at 3.29 Å (of which 4 H are now 3.70 to 3.92 Å away and 4 F are now 3.44 to 3.50 Å away), and lies 0.7 Å off the site, and 2 F atoms have moved 0.7 Å away from the defect's site.", "Formation energy, not settled: 0.25 eV with the Fermi level in mid-gap (−9.69 eV at the valence-band top and 3.27 eV at the conduction-band bottom), under the conditions of growth that favour the defect most, with chemical potentials, counted from the elements at 0 K, of −3.62 eV for Mn and −4.27 eV for K, in equilibrium with H₂ gas at 1000 K and 1 bar, solid HF from our own calculations and solid MnF₃ from the Materials Project. Where the energy is below zero, the defect would form until it had moved the Fermi level.", "At a charge of +2 the defect can capture an electron from the conduction-band bottom, which frees 7.10 eV. Its luminescence isn't settled, since its levels aren't, so these numbers are only for information. The atoms then move, by 10.0 amu^½ Å in mass-weighted distance, and give 3.25 eV to phonons, so the emission peaks at 3.85 eV. Of that relaxation, 0.45 eV is the correction for the cell's size, mostly for the ions' polarisation beyond it. The motion and its forces are only those within the cell. By the forces that set off that motion, the phonons' mean energy is 127 meV, and so the Huang–Rhys factor is 26. That makes the band 1.51 eV wide at half its height in the cold, and 1.52 eV at 300 K. The two states' parabolas cross 1.1 eV up, which is the classical barrier to capture without light. Any error in HSE06's gap passes into these energies.", "At a charge of +4, +3, +2, 0, −1, −2, −3 and −4 at least one starting structure didn't settle, or rearranged the whole cell, and is left out. Where Mn has a partly filled d or f shell, its levels are less sure, since r²SCAN misplaces such a shell.", "These further numbers aren't settled. States at a charge of −2 and −3 aren't counted, since the whole cell rearranged. If they are counted, then by r²SCAN's own states, at +3, +2, +1, 0, −1, −2 and −3, (+1/−2) lies 2.21 eV below the conduction-band bottom, and the uncounted state at a charge of −3 misses being stable by 0.29 eV.", "The remaining notes are on the crystal's structure and ground state.", "Its volume ends 8% smaller than in the measured structure from which it began, which is beyond the usual error."]}, "run_times": {"this_property": ["Our DFT code, r²SCAN single point, 2 runs (20 atoms): 7 s (36 k-points) and 15 s (144 k-points) on 4 vCPUs (AMD EPYC).", "Our DFT code, HSE06 single point with band energies (20 atoms, 3×3×3 k-mesh, bands at 1 k-point): 23 s on 16 vCPUs (AMD EPYC).", "Our DFT code, r²SCAN single point with band energies (20 atoms, 75 k-points, bands at 4 k-points): 7 s on 4 vCPUs (AMD EPYC).", "Our DFT code, r²SCAN DFPT Γ-point phonons, permittivity and Born charges with their ground state (20 atoms, 36 k-points, further k-points of its own for the field's response): 20 s on 16 vCPUs (AMD EPYC).", "pydefect, finite-size charge corrections, 34 runs: 2 to 4 s each on 4 vCPUs, summing to 83 s.", "Its runs, timed or not, include those on the perfect crystal, and any on an element, but not those behind its hull of competing phases."]}}